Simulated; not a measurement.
{"formula": "Y3RhIr2Zn2Sn", "space_group": "Amm2", "property": "Mössbauer parameters", "of": {"nucleus": "119Sn"}, "method": {"name": "r²SCAN", "program": "dft", "known_error": "In our tests its isomer shifts missed 27 measured ones by 0.12 mm/s on average, and its splittings were typically a quarter off, and too large for tin(II)."}, "notes": ["The parameters are for atoms at rest. Velocities are for the γ ray of 23.87 keV. The splitting has the sign of eQVzz, for the excited level's tabulated quadrupole moment Q of −132 mb (Stone, IAEA, INDC(NDS)-0833, 2021).", "The isomer shift is against CaSnO₃ or SnO₂, from the density at the nucleus by a straight line that is fitted to the measured shifts of 27 sites. How well it ranks similar crystals hasn't been tested.", "Spin–orbit coupling is left out, which can move the gradients at and beside Ir and Sn. In our tests it moved some heavy elements' by next to nothing, and Bi's in Bi₂Se₃ by over half."], "structure": {"cell": {"a": 3.873, "b": 12.61, "c": 7.246}, "sites": [["Y", "2a", 0, 0, 0], ["Y", "4d", 0, 0.2075, 0.3993], ["Rh", "2a", 0, 0, 0.6038], ["Ir", "4e", 0.5, 0.1667, 0.1031], ["Zn", "4e", 0.5, 0.128, 0.7305], ["Sn", "2b", 0.5, 0, 0.3553]], "relaxed_in": "r²SCAN", "starting_structure": "a calculated one from the Open Quantum Materials Database"}, "values": {"sites": {"Sn": {"isomer_shift_mm_per_s": 1.71, "quadrupole_splitting_mm_per_s": -0.17, "Vzz_1e21_V_per_m2": 2.0, "asymmetry": 0.3, "Vzz_axis": "along b"}}}, "ground_state": {"method": "r²SCAN", "program": "dft", "energy_above_hull_meV_per_atom": 43, "magnetic_order": "none"}, "notes_on_the_results": {"notes": ["By Löwdin's projections, Sn's valence shell holds 1.38 s and 2.92 p electrons, of which the p orbital along the axis of Vzz holds 0.99 electrons, and the two across it 0.97 each on average. These counts move charge from anions to cations, so they compare only between sites with like neighbours, and to about 0.03 electron. In our tests an imbalance of under 0.2 electron followed the gradient poorly. In a few test crystals an s electron was worth about +3.6 mm/s of shift, and a p electron −0.4."]}, "run_times": {"this_property": ["r²SCAN single point with electric field gradients, 2 runs (9 atoms): 18 s (1,040 k-points) and 40 s (2,304 k-points) on 16 vCPUs (AMD EPYC).", "r²SCAN single point (9 atoms, 540 k-points): 57 s on 4 vCPUs (AMD EPYC).", "Together these used 19 vCPU-minutes."]}}